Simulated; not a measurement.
{"step": "AlFI* → AlF* + I*", "face": "γ-TiAl(110)", "about": "Part of a network of reactions for the thermal atomic layer deposition of TiAl on itself. The slab was cut from the crystal at rev-vdW-DF2's lattice (a = 2.808, c = 4.064 Å), and is 8.4 Å thick, with its lowest 57% of atoms held and Al outermost. Its indices are those of the usual four-atom cell, whose a is √2 times that one. In rev-vdW-DF2 it had the lowest surface energy, by only 1 to 3%, of 8 endings of 5 low-index faces that aren't polar, each in its smallest cell, at chemical potentials midway between those of the film's equilibria with its two neighbouring solids. In rev-vdW-DF2's tests of this slab with Cl, CO and an adatom, a finer k-mesh than the energies' moved an energy of adsorption by up to 0.02 eV (1.3%), a wider cell (where the site was the same) by 0.02 eV (1.4%), and more held layers by 0.09 eV (6.0%), where the percentages are of those energies' mean size. The film is taken to be this form of the crystal, though it may grow in another, or be amorphous. The clean slab has no moment in rev-vdW-DF2, but r²SCAN+rVV10 has a magnetic state that is 5 meV an atom lower, which isn't used.", "method": "Plane-wave PAW DFT in our DFT code. rev-vdW-DF2 made the structures and vibrations, from starts that learned potentials proposed, and r²SCAN+rVV10, optB88-vdW and RPBE are single points on those structures. optB88-vdW is close kin to rev-vdW-DF2, so their agreement shows little, and RPBE has no dispersion, so it binds large fragments too weakly. A star marks what is adsorbed. Each fragment is alone in its cell on a clean face, where a film that grows is crowded and rough. Energies are electronic, with no zero-point energy unless they say so. The slab is Al48Ti36, with its lowest 48 atoms held, in a cell of 1.37 nm² by 25 Å, with a dipole correction. Its k-mesh is 2×2 shifted for structures and 3×3 for energies, which are extrapolated from a Gaussian smearing of 0.2 eV. Each energy had a search for lower electronic states. rev-vdW-DF2's also tested for a magnet, and the other methods have spin only where it found one. Wavenumbers are with the slab held still, so by the reduced mass the stretch of a bond to one of its atoms is too low, by up to about half where that atom is much the lighter. Reactants and products are each at their lowest found, and apart, from runs that aren't among those timed here. Atoms count as bonded within 1.22 times the sum of their covalent radii plus 0.1 Å, and hollows of different stacking aren't told apart.", "search": "The learned potential PET-MAD began 18 scans and 40 guesses with the bonds half made, and refined the lowest, which it also tried at 24 other places. Another learned potential climbed from 32 copies of the lowest tops. DFT tried 3 of the lowest paths, and a lower one may exist. Moves between sites and conformers are taken to be faster than the step. One calculator jumped between all these structures, which is the likely cause of any warning on its trajectory's energy.", "known_errors": ["Against 15 barriers of small molecules on Ru, Rh, Ir and NiAl, derived from measurements (three are those of functionals that match molecular beams, one of them RPBE), the mean absolute error was 0.41 eV (46% of the mean size) in rev-vdW-DF2, 0.50 (55%) in r²SCAN+rVV10, 0.35 (39%) in optB88-vdW and 0.16 (18%) in RPBE. On average rev-vdW-DF2 put the 7 from the gas 0.56 eV (77%) too low, the 5 splittings on the surface 0.29 eV (31%) too low and the 3 recombinations 0.28 eV (22%) too high. In rev-vdW-DF2, 29 differences between them of over 0.2 eV (0.87 on average) were 58% off, and 86% had the right sign. So rev-vdW-DF2 missed our pass mark (0.2 eV and 25%, with differences under 50% off and 85% right in sign). RPBE met it. Trends between faces are barely tested. No measured case had a halogen, a precursor or a large ligand, or was on Mo or a silicide.", "In all 26 whole reactions that were checked against tabulated enthalpies (of metal halides, carbonyls and RuO₄), all four methods put the way from the gaseous precursor to the film too far uphill, by a mean 1.6 to 1.9 eV a molecule (47% to 57% of the mean size). Their spread doesn't show this error, and how it's shared among the steps is unknown.", "A random 162 steps were searched again on PET-MAD alone, about three times as hard and from another seed. In rev-vdW-DF2 its top was over 0.1 eV lower (about 14% of a typical barrier) in 24, and that much higher in 11. Only 10 of the lower ones were converged saddles that lead to the products, and those were at most 0.5 eV lower.", "As a test of the program alone, VASP made r²SCAN+rVV10 single points on the same structures for 1099 steps of smaller fragments without spin. Its barriers differed from our DFT code's by a mean 0.004 eV (0.6% of their mean size), and by at most 0.03."], "outcome": "The top is a saddle that was converged on DFT's forces, with a negative curvature along its mode. DFT relaxations from its two sides gave the structures before and after it. Those could stop at 0.05 eV/Å, so either may be a shelf and no true minimum.", "top_above_the_reactants_eV": {"rev-vdW-DF2": 0.28, "r²SCAN+rVV10": 0.33, "optB88-vdW": 0.3, "RPBE": 0.28, "range": "0.05 eV, 17% of their mean size (0.05 eV without RPBE)"}, "reaction_energy_eV": {"rev-vdW-DF2": 0.27, "r²SCAN+rVV10": 0.33, "optB88-vdW": 0.29, "RPBE": 0.25, "range": "0.08 eV, 28% of their mean size (0.06 eV without RPBE)", "signs": "agree"}, "rates": {"about": "By transition-state theory, at kT/h over the highest in free energy of the top and the two sides, with no tunnelling, diffusion or count of equivalent paths. Where two fragments meet, a constant is per site, and is to be multiplied by both coverages. The adsorbate's atoms vibrate harmonically on a rigid slab, with imaginary modes and those under 50 cm⁻¹ raised to that, which understates the entropy of what is loosely bound.", "°C": [200, 300, 400], "forward": {"rev-vdW-DF2_zero_point_change_to_the_top_eV": -0.01, "rev-vdW-DF2_prefactor_over_the_top_at_300_°C_per_s": "7.2e+12", "log10_rate_constant_per_s": {"rev-vdW-DF2": [10.0, 10.5, 10.9], "r²SCAN+rVV10": [9.5, 10.1, 10.5], "optB88-vdW": [9.7, 10.3, 10.7], "RPBE": [9.9, 10.5, 10.8], "range": [0.5, 0.4, 0.4], "range_without_RPBE": [0.5, 0.4, 0.4]}}, "backward": {"rev-vdW-DF2_zero_point_change_to_the_top_eV": 0.0, "rev-vdW-DF2_prefactor_over_the_top_at_300_°C_per_s": "1.1e+12", "log10_rate_constant_per_s": {"rev-vdW-DF2": [12.0, 12.0, 12.0], "r²SCAN+rVV10": [12.1, 12.1, 12.1], "optB88-vdW": [11.9, 11.9, 12.0], "RPBE": [11.7, 11.8, 11.8], "range": [0.4, 0.3, 0.3], "range_without_RPBE": [0.2, 0.2, 0.1]}}}, "in_rev-vdW-DF2": {"apart": {"AlFI*": "Al to 4 Al and 1 Ti; F to 1 Al", "AlF*": "Al to 4 Al and 1 Ti", "I*": "I to 2 Al"}, "along_the_path": {"before": {"eV_against_the_top_on_the_structures_mesh": -0.27, "parting_Al1–I3_Å": 2.55, "bonded": "Al to 4 Al and 1 Ti; F to 1 Al"}, "top": {"eV_against_the_top_on_the_structures_mesh": 0.0, "parting_Al1–I3_Å": 3.12, "bonded": "Al to 4 Al and 1 Ti; I to 2 Al"}, "after": {"eV_against_the_top_on_the_structures_mesh": -0.04, "parting_Al1–I3_Å": 3.8, "bonded": "Al to 4 Al and 1 Ti; I to 2 Al"}}, "at_the_top": {"bonds_to_the_slab_Å": {"Al1–Ti(s)": [2.57], "Al1–Al(s)": [2.78, 2.8, 2.93, 2.97], "I3–Al(s)": [2.79, 3.11]}, "own_bonds_Å": {"Al1–F2": 1.67, "Al1–I3": 3.12}, "bader_charge_e": -0.82, "bader_charges_e": {"Al1": 0.73, "F2": -0.89, "I3": -0.65}, "work_function_eV": {"clean": 4.29, "with_it": 4.77}, "d_band_centre_of_the_bonded_atoms_when_clean_eV": 1.13, "largest_move_of_a_slab_atom_Å": 0.18, "wavenumbers_cm-1": "32i 26 61 86 105 133 198 208 780", "structure_Å": "Al1 0.00 0.00 1.27; F2 -0.33 0.51 2.83; I3 1.72 -2.25 2.57; Ti(s) -0.01 0.20 -1.29; Al(s) -2.18 -1.21 -0.01; Al(s) 2.19 -1.18 0.04; Al(s) -2.15 1.60 -0.02; Al(s) 2.10 1.60 -0.01; Al(s) 2.03 -4.01 0.03"}}, "run_times": ["a search for a fragment's poses with the learned potential PET-MAD (87 atoms): 652 s on 16 vCPUs (AMD EPYC).", "a search for a step's saddles with the learned potential PET-MAD (87 atoms): 1,386 s on 16 vCPUs (Intel Xeon).", "rev-vdW-DF2 search for a saddle and its ends in our DFT code, with the learned potential PET-MAD choosing the steps, 2 runs (87 atoms): 305 to 492 s each on 16 vCPUs (AMD EPYC).", "rev-vdW-DF2 relaxation of a slab in our DFT code (84 atoms): 24 s on 16 vCPUs (AMD EPYC).", "rev-vdW-DF2 single point on a slab in our DFT code, with a search for lower electronic states, 3 runs (84 to 87 atoms): 22 to 797 s each on 16 vCPUs (AMD EPYC, Intel Xeon).", "r²SCAN+rVV10 single point on a slab in our DFT code, with a search for lower electronic states, 2 runs (84 to 87 atoms): 85 to 133 s each on 16 vCPUs (AMD EPYC).", "optB88-vdW single point on a slab in our DFT code, with a search for lower electronic states, 2 runs (84 to 87 atoms): 35 to 43 s each on 16 vCPUs (AMD EPYC).", "RPBE single point on a slab in our DFT code, with a search for lower electronic states, 2 runs (84 to 87 atoms): 26 to 49 s each on 16 vCPUs (AMD EPYC).", "searches for saddles and their ends with a learned potential, and not DFT (87 atoms): 6 s on one shared H100.", "rev-vdW-DF2 force constants of an adsorbate by finite differences in our DFT code (87 atoms): 235 s on 16 vCPUs (AMD EPYC)."]}